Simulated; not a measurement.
{"material": "amorphous SiO₂/largely crystalline HfO₂ with an oxide layer of 50% B and 50% Ba, at 10.9×10¹⁴ cations/cm²", "family": "thinner and thicker dipole layers between amorphous silica and largely crystalline hafnia", "design": {"dopant": "B", "codopant": "Ba", "share": 50, "cations": 12}, "added_cations_1e14_per_cm2": {"B": 5.44, "Ba": 5.44}, "method": "Learned potentials made this structure. NEP89 quenched the two films, and PET-MAD relaxed them, and then, with every mass set to 25 u, melted the middle of the stack at 5000 K, held it at 3200 K for 4.5 ps, cooled it to 1400 K in 9 ps and then to 100 K, and relaxed it. r²SCAN at 500 eV (PAW, Γ point, dipole correction) then relaxed it for up to 12 steps, towards 0.12 eV/Å. Atoms tagged 0 stayed where the potentials put them, and those tagged 2 moved as one body. The undoped stacks' and crystalline oxides' values were calculated beforehand in the DFT code, with the same PAW files. A threshold shift is the vacuum step of a blank, which is the same stack with a layer of HfO₂, less this stack's. The blank's layer has as many cations as this one. What HSE06 adds to the blank is taken from a blank with eight. No cell was tested for whether bonds still join the silica to the hafnia.", "check_against_measurements": "At this dose the method failed its check. With La, Al and Y, mean shifts from the blank were 0.37 V off, where predicting no shift gives 0.29, though the three came out in the measured order. From the stack with no layer, which wasn't the check's zero, they were 0.20 V off. The measured values were interpolated or scaled from other doses, and the other elements and quantities are unchecked at this one. No measured shift was compared for B. No measured shift was compared for Ba.", "limits": "There is no silicon channel, gate metal or fixed charge, and the layer was put at the interface by hand. The potentials have no explicit long-range electrostatics. PET-MAD's energies favour large dipoles more than r²SCAN's do, so it probably exaggerates differences between layers. The slab's free faces can set its gap. The melt's height is fixed by an assumed volume for each oxide, which the added thickness mostly repeats.", "note": "This is one small glass. Its step scatters from glass to glass by 0.6 to 1.2 V, depending on the layer, so only the mean of many is a prediction. A state's shares are as the DFT code divides it among the atoms, and another division would give other shares.", "zero_of_the_shifts": "The blank only adds HfO₂ to HfO₂, which should shift nothing, yet its vacuum step lies 0.41 ± 0.05 V from that of the stack with no layer, for an unknown cause. So the zero of these shifts is unsure by about that much, and those from the blank were mostly more negative than the measured ones.", "threshold_shift_of_all_cells_V": {"mean": -1.171, "standard_error": 0.091, "cells": 126, "mean_from_the_stack_with_no_layer": -0.758}, "r2SCAN": {"vacuum_step_hafnia_less_silica_eV": 0.89, "slab_gap_eV": 3.108, "highest_filled_state_shares": {"O": 0.94, "Si": 0.0, "Hf": 0.05, "Ba": 0.01, "B": 0.0}, "lowest_empty_state_shares": {"O": 0.71, "Si": 0.27, "Hf": 0.0, "Ba": 0.02, "B": 0.0}, "threshold_shift_V": -2.229, "largest_force_left_eV_per_angstrom": 0.103, "dopants": {"B": {"effective_coordination_number": 2.94, "oxygen_bond_angstrom": 1.374, "share_of_its_oxygens_on_Si": 0.0, "share_of_its_oxygens_on_Hf": 0.56}, "Ba": {"effective_coordination_number": 5.24, "oxygen_bond_angstrom": 2.659, "share_of_its_oxygens_on_Si": 0.18, "share_of_its_oxygens_on_Hf": 0.57}}, "Si_O_Si_bridges": 47, "oxygens_on_one_Si": 2, "O_O_bonds": 0}, "structure_from_the_learned_potentials": {"cell_angstrom": [10.5, 10.5, 30.0], "elements": "O O O O O O O O O O Si O O Si O Si O Si Si Si O O Si O Si Si O O O O O O O O O Si Si Si Si O O O O Si Si Si Si O O O O O O Si O Si Si Si O Si Si O O O Si O O O O O O O Hf O O Hf O O O Hf Hf O Hf O Hf Hf Hf Hf O Hf O O Hf O O O Hf Hf Hf O O O O O O O O O O O O Hf Hf O Hf Hf O O O Hf O O Hf O O O O O Hf O O O O O O Hf O O Hf O O O O Hf O O O Ba B O Ba Ba O O B Ba B B B Ba O O O O O O Ba O O O B", "tags": "000000101001100110010111001110000001011111110011010100101011101010111111111211222211112211212122112222211112221211221211111121212122122122112222111111111111111111111111111", "positions_angstrom": [[5.554, 1.892, 5.983], [6.562, 4.452, 5.475], [10.26, 9.547, 7.42], [0.335, 1.472, 8.539], [4.855, 10.169, 7.347], [3.696, 0.195, 5.007], [7.762, 6.61, 11.682], [0.95, 10.071, 5.093], [1.993, 9.315, 12.299], [6.982, 8.707, 7.448], [5.445, 3.518, 6.277], [3.444, 7.521, 13.312], [4.766, 1.156, 11.114], [2.313, 3.588, 5.911], [0.058, 5.784, 7.686], [3.478, 7.128, 9.272], [2.619, 5.461, 12.136], [0.138, 5.9, 6.071], [1.889, 1.726, 8.143], [3.449, 8.58, 12.106], [4.656, 7.613, 8.252], [3.523, 8.05, 10.6], [3.831, 5.917, 13.187], [8.05, 3.805, 9.422], [2.177, 0.62, 5.467], [10.296, 10.442, 8.749], [6.984, 4.057, 11.789], [1.976, 1.191, 11.572], [8.765, 2.114, 11.332], [8.821, 9.131, 5.39], [3.919, 3.954, 5.819], [5.776, 3.847, 7.867], [0.394, 7.495, 5.722], [2.238, 0.575, 7.075], [6.264, 9.827, 5.207], [5.674, 10.306, 11.137], [7.304, 8.705, 5.835], [3.296, 1.766, 10.785], [0.676, 6.141, 9.111], [9.5, 4.649, 11.583], [8.885, 0.062, 9.572], [6.265, 5.643, 9.836], [3.742, 5.595, 9.715], [2.726, 4.783, 10.668], [7.601, 5.665, 5.917], [6.919, 4.729, 8.671], [8.704, 0.52, 11.128], [3.46, 6.89, 19.271], [7.612, 5.646, 7.539], [1.929, 7.162, 8.781], [9.173, 5.46, 5.47], [10.025, 10.478, 11.967], [2.057, 3.175, 7.458], [10.387, 9.056, 5.878], [0.885, 9.858, 9.862], [5.102, 0.3, 5.863], [6.514, 5.581, 11.436], [5.566, 8.991, 8.213], [1.3, 4.83, 9.904], [1.068, 10.323, 11.408], [8.363, 3.63, 11.015], [7.103, 7.134, 5.38], [4.866, 9.418, 12.263], [1.957, 2.213, 5.044], [9.417, 6.327, 11.562], [1.336, 4.87, 5.561], [5.775, 9.549, 9.723], [10.11, 7.12, 12.704], [3.336, 3.342, 11.036], [10.006, 6.73, 10.066], [3.017, 1.498, 9.244], [7.228, 0.006, 11.658], [4.738, 2.994, 19.688], [8.263, 4.436, 21.056], [10.182, 5.55, 15.375], [1.347, 7.22, 23.461], [8.608, 9.665, 20.68], [6.506, 4.149, 19.179], [8.346, 5.854, 24.937], [10.097, 4.555, 24.566], [4.849, 1.971, 23.464], [4.849, 5.852, 24.933], [10.083, 5.524, 20.856], [8.212, 6.992, 21.338], [1.434, 3.016, 19.696], [8.212, 8.051, 19.488], [6.595, 9.804, 24.563], [6.599, 4.558, 24.564], [3.104, 4.225, 19.402], [6.614, 0.289, 20.822], [6.595, 8.331, 23.171], [1.333, 6.883, 21.282], [1.346, 1.969, 23.465], [2.793, 7.686, 16.316], [1.345, 8.66, 24.986], [8.344, 0.602, 24.94], [4.934, 8.162, 19.761], [10.252, 0.354, 20.843], [10.094, 9.806, 24.564], [3.098, 3.081, 23.18], [10.097, 3.081, 23.178], [8.344, 8.661, 24.983], [4.85, 3.411, 24.99], [6.514, 6.858, 19.248], [1.355, 9.71, 20.693], [4.844, 9.646, 21.187], [4.905, 6.959, 21.386], [4.843, 0.602, 24.936], [10.097, 8.331, 23.174], [3.096, 8.332, 23.174], [4.917, 1.693, 21.344], [8.346, 7.219, 23.459], [3.043, 5.669, 20.858], [1.293, 1.729, 21.37], [4.846, 7.22, 23.459], [3.098, 4.555, 24.566], [1.332, 4.44, 21.126], [1.347, 5.85, 24.934], [2.119, 10.358, 17.397], [6.567, 5.526, 20.868], [4.24, 2.77, 17.313], [3.11, 1.68, 19.56], [0.7, 1.208, 17.006], [1.782, 2.941, 17.641], [8.347, 3.412, 24.99], [6.455, 1.632, 19.341], [10.094, 5.802, 22.978], [8.406, 2.35, 17.553], [8.347, 1.969, 23.466], [4.856, 4.43, 21.144], [1.346, 3.409, 24.993], [3.089, 0.553, 22.979], [7.861, 6.276, 15.308], [3.097, 5.804, 22.98], [10.092, 0.553, 22.98], [3.097, 0.241, 20.889], [4.846, 8.66, 24.987], [6.594, 0.554, 22.98], [8.195, 3.005, 19.54], [8.39, 1.687, 21.153], [1.344, 0.601, 24.938], [6.598, 5.803, 22.976], [6.599, 3.082, 23.176], [3.095, 9.807, 24.564], [5.275, 5.997, 12.369], [9.726, 6.702, 19.286], [3.629, 9.633, 19.004], [1.264, 8.003, 18.588], [4.035, 8.175, 16.18], [10.059, 3.873, 19.404], [0.756, 7.903, 14.754], [7.04, 8.17, 14.053], [7.961, 9.764, 15.781], [10.052, 2.483, 15.839], [9.016, 9.557, 16.597], [1.262, 3.843, 14.358], [8.848, 5.385, 15.542], [3.326, 9.896, 17.687], [8.96, 3.005, 16.48], [5.629, 5.298, 16.613], [4.265, 9.523, 16.737], [6.526, 9.414, 19.252], [5.141, 7.614, 15.664], [10.276, 10.046, 16.242], [8.316, 4.144, 16.052], [0.105, 1.236, 19.003], [6.251, 0.738, 16.966], [3.754, 5.044, 14.475], [2.466, 1.95, 15.755], [8.959, 8.845, 17.775], [2.945, 2.579, 16.893]]}, "structure_after_r2SCAN": {"cell_angstrom": [10.5, 10.5, 30.0], "elements": "O O O O O O O O O O Si O O Si O Si O Si Si Si O O Si O Si Si O O O O O O O O O Si Si Si Si O O O O Si Si Si Si O O O O O O Si O Si Si Si O Si Si O O O Si O O O O O O O Hf O O Hf O O O Hf Hf O Hf O Hf Hf Hf Hf O Hf O O Hf O O O Hf Hf Hf O O O O O O O O O O O O Hf Hf O Hf Hf O O O Hf O O Hf O O O O O Hf O O O O O O Hf O O Hf O O O O Hf O O O Ba B O Ba Ba O O B Ba B B B Ba O O O O O O Ba O O O B", "tags": "000000101001100110010111001110000001011111110011010100101011101010111111111211222211112211212122112222211112221211221211111121212122122122112222111111111111111111111111111", "positions_angstrom": [[5.554, 1.892, 5.983], [6.562, 4.452, 5.475], [10.26, 9.547, 7.42], [0.335, 1.472, 8.539], [4.855, 10.169, 7.347], [3.696, 0.195, 5.007], [7.865, 6.627, 11.688], [0.95, 10.071, 5.093], [2.001, 9.266, 12.263], [6.982, 8.707, 7.448], [5.445, 3.518, 6.277], [3.498, 7.513, 13.329], [4.793, 1.15, 11.069], [2.313, 3.588, 5.911], [0.058, 5.784, 7.686], [3.503, 7.1, 9.281], [2.737, 5.454, 12.162], [0.138, 5.9, 6.071], [1.889, 1.726, 8.143], [3.468, 8.552, 12.113], [4.656, 7.613, 8.252], [3.544, 8.017, 10.605], [3.956, 5.928, 13.206], [8.025, 3.763, 9.388], [2.177, 0.62, 5.467], [10.296, 10.442, 8.749], [7.027, 4.09, 11.777], [2.0, 1.144, 11.532], [8.758, 2.1, 11.3], [8.821, 9.131, 5.39], [3.919, 3.954, 5.819], [5.776, 3.847, 7.867], [0.394, 7.495, 5.722], [2.238, 0.575, 7.075], [6.264, 9.827, 5.207], [5.686, 10.294, 11.135], [7.304, 8.705, 5.835], [3.314, 1.749, 10.77], [0.712, 6.137, 9.111], [9.54, 4.626, 11.489], [8.884, 0.054, 9.556], [6.327, 5.68, 9.833], [3.785, 5.568, 9.711], [2.773, 4.78, 10.698], [7.601, 5.665, 5.917], [6.919, 4.729, 8.671], [8.713, 0.507, 11.119], [3.653, 6.876, 19.294], [7.612, 5.646, 7.539], [1.969, 7.135, 8.744], [9.173, 5.46, 5.47], [10.042, 10.464, 11.94], [2.057, 3.175, 7.458], [10.387, 9.056, 5.878], [0.894, 9.837, 9.832], [5.102, 0.3, 5.863], [6.601, 5.628, 11.436], [5.566, 8.991, 8.213], [1.348, 4.847, 9.922], [1.084, 10.286, 11.386], [8.38, 3.621, 10.983], [7.103, 7.134, 5.38], [4.866, 9.419, 12.248], [1.957, 2.213, 5.044], [9.51, 6.298, 11.557], [1.336, 4.87, 5.561], [5.793, 9.544, 9.714], [10.285, 7.006, 12.701], [3.344, 3.317, 11.031], [10.052, 6.748, 10.051], [3.031, 1.501, 9.222], [7.238, -0.005, 11.648], [4.928, 2.982, 19.749], [8.44, 4.423, 21.09], [10.418, 5.633, 15.559], [1.532, 7.204, 23.491], [8.796, 9.658, 20.707], [6.677, 4.149, 19.215], [8.531, 5.838, 24.967], [10.282, 4.539, 24.596], [5.034, 1.955, 23.494], [5.034, 5.835, 24.964], [10.27, 5.505, 20.89], [8.383, 6.988, 21.357], [1.623, 3.008, 19.728], [8.395, 8.041, 19.524], [6.78, 9.788, 24.593], [6.784, 4.542, 24.594], [3.296, 4.211, 19.446], [6.799, 0.271, 20.874], [6.78, 8.315, 23.202], [1.512, 6.866, 21.283], [1.531, 1.953, 23.496], [2.865, 7.613, 16.246], [1.53, 8.644, 25.016], [8.53, 0.586, 24.971], [5.117, 8.148, 19.79], [10.437, 0.343, 20.886], [10.28, 9.789, 24.594], [3.283, 3.065, 23.21], [10.282, 3.065, 23.208], [8.529, 8.645, 25.014], [5.035, 3.395, 25.021], [6.698, 6.855, 19.262], [1.532, 9.703, 20.695], [5.025, 9.626, 21.213], [5.092, 6.945, 21.406], [5.028, 0.586, 24.966], [10.282, 8.315, 23.204], [3.282, 8.316, 23.204], [5.088, 1.666, 21.373], [8.531, 7.203, 23.489], [3.23, 5.654, 20.896], [1.478, 1.714, 21.389], [5.031, 7.204, 23.49], [3.283, 4.539, 24.596], [1.52, 4.419, 21.16], [1.532, 5.834, 24.965], [2.264, 10.252, 17.398], [6.746, 5.523, 20.904], [4.466, 2.742, 17.367], [3.294, 1.66, 19.578], [0.904, 1.176, 17.057], [1.999, 2.939, 17.657], [8.532, 3.396, 25.021], [6.652, 1.626, 19.408], [10.279, 5.786, 23.009], [8.502, 2.399, 17.577], [8.532, 1.952, 23.496], [5.046, 4.41, 21.194], [1.531, 3.393, 25.024], [3.274, 0.537, 23.01], [8.118, 6.368, 15.357], [3.282, 5.788, 23.01], [10.277, 0.537, 23.011], [3.279, 0.23, 20.921], [5.031, 8.643, 25.017], [6.779, 0.537, 23.01], [8.374, 3.003, 19.596], [8.589, 1.675, 21.19], [1.529, 0.585, 24.968], [6.783, 5.787, 23.006], [6.784, 3.066, 23.207], [3.28, 9.79, 24.594], [5.362, 6.086, 12.336], [9.884, 6.674, 19.307], [3.812, 9.622, 19.017], [1.435, 7.927, 18.636], [4.124, 8.068, 16.153], [10.244, 3.862, 19.435], [0.802, 7.956, 14.82], [7.099, 8.166, 14.125], [8.087, 9.706, 15.818], [10.245, 2.533, 15.959], [9.163, 9.566, 16.627], [1.554, 3.946, 14.692], [9.077, 5.46, 15.647], [3.477, 9.804, 17.703], [9.128, 3.053, 16.551], [5.91, 5.252, 16.727], [4.407, 9.376, 16.762], [6.711, 9.416, 19.282], [5.224, 7.486, 15.632], [10.384, 10.12, 16.231], [8.522, 4.217, 16.108], [0.282, 1.231, 19.013], [6.402, 0.652, 17.094], [3.99, 5.015, 14.46], [2.715, 1.873, 15.824], [9.166, 8.862, 17.806], [3.177, 2.528, 16.958]]}, "run_times": ["melt and quench of 2 cells with the learned potential PET-MAD, 64 runs (171 atoms): 2,115 to 7,243 s each on 4 vCPUs (AMD EPYC, Intel Xeon).", "r²SCAN relaxation, 126 runs (171 atoms): 145 to 894 s each on 16 vCPUs (AMD EPYC, Intel Xeon).", "HSE06 single point, 4 runs (171 atoms): 556 to 896 s each on 16 vCPUs (AMD EPYC, Intel Xeon)."]}